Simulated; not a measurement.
{"material": "amorphous Al₄₉Hf₃₈Zr₁₃ oxide", "family": "amorphous high-κ oxides", "design": {"base": "Al", "second": "Hf", "second_percent": 38, "third": "Zr", "third_percent": 13, "fourth": null, "fourth_percent": 0, "nitrogen": 0}, "nominal_atomic_percent": {"Al": 17.79, "Hf": 13.79, "O": 63.7, "Zr": 4.72}, "method": "One cell of this glass, which learned potentials quenched from the melt and DFT then relaxed. One cell's values scatter about the glass's. Springs kept the hot anions from pairing. So fast a quench leaves more disorder than a real glass has, and the composition may really crystallise or unmix. VASP then calculated the cells in r²SCAN+rVV10 at one k-point, without spin. A cell counts as relaxed if no force is over 0.15 eV/Å. A learned potential proposes how the ions follow a strain or a field, and directions in which it slides are pinned. That can leave one cell's modulus a fifth too high. The moduli are Voigt's averages, an upper bound. Neighbours are counted within 1.32 times the cation's usual distance to its three nearest anions, and their means are over the cations. The mean bond length averages each kind of bond's median. The formation energy is from the elements' crystals and molecules, whose runs had their own cutoff and k-meshes, with no correction. The electrons' responses are plain r²SCAN's. The spectrum is of independent electrons on a finer mesh, with the empty bands raised by HSE06's shift. Tauc's line is fitted where α is 30,000 to 200,000 per cm, and no gap is given where it ends well below the cells' lowest transitions. The index is at 633 nm, from ε∞ in a finite field, with that spectrum's dispersion.", "check_against_measurements": {"summary": "Against measurements on dense films and bulk glasses of oxides and oxynitrides, this method's mean error, and its root-mean-square error in a change, were: density 1% low and 5% (45 cases); Young's modulus 18% low and 21% (29 cases); index 1% high and 3% (34 cases); dielectric constant κ 3% low and 37% (76 cases); Tauc gap 13% low and 23% (31 cases, and 1 with no value). Over amorphous materials of all sorts, they were 1% high and 2% for 50 bond lengths, and 1% high and 13% for 53 coordination numbers. No formation energy or thermal conductivity was compared.", "properties": {"density": {"bar": "met", "least_change_taken_as_resolved": "12%"}, "Young's modulus": {"bar": "missed, with an error in a change of 21% (23% among films), against a bar of 11% and 64% for predicting no change", "least_change_taken_as_resolved": "26%"}, "refractive index": {"bar": "missed, with an error in a change of 4.1% among films, against a bar of 3.5% and 19% for predicting no change", "least_change_taken_as_resolved": "7%"}, "dielectric constant κ": {"bar": "missed, with an error in a change of 37% (45% among films), against a bar of 15% and 90% for predicting no change", "least_change_taken_as_resolved": "57%"}, "Tauc gap": {"bar": "missed, with an error in a change of 23%, against a bar of 9% and 39% for predicting no change", "least_change_taken_as_resolved": "26%"}, "mean bond length": {"bar": "missed, with an error in a change of 2.7% among films, against a bar of 2% and 22% for predicting no change", "least_change_taken_as_resolved": "4%"}, "mean coordination number": {"bar": "missed, with an error in a change of 13% (15% among films), against a bar of 10% and 69% for predicting no change", "least_change_taken_as_resolved": "17%"}}}, "atoms_in_the_cell": {"Al": 18, "Hf": 14, "O": 65, "Zr": 5}, "density_g_per_cm3": 6.161, "youngs_modulus_gpa": 128.408, "mean_coordination": 5.27, "mean_bond_length_angstrom": 1.979, "formation_energy_ev_per_atom": -3.473, "static_dielectric_constant": 13.589, "refractive_index": 1.923, "tauc_gap_ev": 5.65, "bulk_modulus_gpa": 86.776, "shear_modulus_gpa": 51.225, "electronic_dielectric_constant": 3.609, "hse06_gap_between_levels_at_gamma_ev": 5.361, "failures": [], "structure_from_the_learned_potential": {"cubic_cell_side_angstrom": 10.65, "positions_angstrom": {"Al": [[10.094, 10.426, 0.724], [4.231, 3.183, 8.35], [10.544, 7.535, 3.888], [7.852, 8.378, 4.451], [1.594, 3.169, 10.075], [8.534, 0.204, 2.853], [4.394, 6.716, 8.878], [9.562, 1.79, 8.975], [1.426, 7.8, 8.489], [4.521, 10.641, 8.67], [6.843, 1.792, 9.26], [8.153, 2.783, 1.132], [1.597, 10.563, 9.906], [2.452, 1.838, 1.828], [7.987, 4.186, 4.558], [4.688, 0.745, 5.933], [5.648, 9.502, 3.185], [3.168, 4.458, 1.865]], "Hf": [[2.513, 9.431, 3.925], [7.549, 8.158, 0.467], [5.49, 6.166, 3.269], [0.859, 7.375, 0.962], [6.984, 9.261, 7.643], [0.799, 4.504, 4.012], [0.772, 3.378, 7.155], [0.483, 1.324, 3.909], [3.968, 4.155, 5.217], [4.171, 8.705, 0.671], [5.714, 2.274, 3.051], [4.092, 7.911, 6.183], [8.817, 5.695, 2.186], [6.718, 5.191, 7.611]], "O": [[10.444, 0.509, 9.823], [4.368, 2.132, 4.892], [2.424, 3.228, 8.488], [6.046, 9.042, 1.449], [10.592, 3.284, 9.342], [1.301, 0.019, 5.249], [0.667, 6.647, 9.645], [2.076, 4.247, 5.869], [10.479, 1.502, 7.372], [1.512, 9.653, 8.351], [7.781, 8.698, 9.302], [0.134, 2.902, 5.218], [4.25, 9.824, 5.121], [9.333, 0.664, 4.566], [3.487, 10.182, 10.055], [0.266, 6.033, 2.458], [7.21, 2.638, 4.779], [6.527, 3.473, 1.423], [8.032, 4.967, 6.127], [1.271, 2.846, 2.786], [8.863, 7.534, 3.22], [7.352, 4.637, 9.444], [9.118, 4.245, 0.746], [7.675, 1.645, 2.39], [10.16, 0.755, 2.181], [5.292, 7.521, 10.151], [5.265, 4.206, 3.721], [3.935, 8.622, 2.707], [4.857, 9.262, 7.606], [6.969, 6.28, 1.25], [1.952, 1.554, 0.128], [6.104, 7.941, 4.024], [2.722, 7.416, 0.385], [5.42, 2.745, 9.597], [10.422, 5.04, 7.547], [0.044, 7.948, 7.442], [5.594, 6.824, 7.545], [6.41, 0.36, 6.284], [4.474, 5.004, 9.234], [9.376, 4.139, 3.467], [3.905, 2.808, 1.915], [2.023, 4.353, 0.571], [8.734, 10.252, 7.174], [4.483, 5.6, 1.551], [2.713, 4.928, 3.494], [5.099, 3.965, 6.954], [0.007, 6.124, 4.996], [5.091, 0.474, 2.822], [8.261, 1.82, 10.328], [3.014, 7.257, 7.947], [8.42, 6.393, 8.277], [8.005, 2.253, 7.935], [8.648, 9.664, 1.317], [7.367, 9.938, 3.783], [6.226, 0.18, 9.054], [1.045, 8.415, 2.904], [4.101, 1.326, 7.575], [7.33, 5.518, 3.637], [7.652, 7.932, 6.18], [0.852, 9.369, 0.437], [4.502, 6.199, 5.124], [2.313, 8.095, 5.429], [9.357, 6.931, 0.492], [2.152, 0.462, 2.842], [9.86, 8.615, 5.183]], "Zr": [[0.05, 9.911, 6.705], [8.117, 1.338, 6.075], [9.417, 6.726, 6.521], [5.819, 4.801, 0.146], [9.599, 5.356, 9.543]]}}, "structure_relaxed_by_dft": {"cubic_cell_side_angstrom": 10.649, "positions_angstrom": {"Al": [[10.095, 10.442, 0.726], [4.234, 3.185, 8.351], [10.533, 7.53, 3.878], [7.863, 8.39, 4.457], [1.592, 3.175, 10.071], [8.539, 0.215, 2.863], [4.382, 6.702, 8.87], [9.564, 1.79, 8.973], [1.423, 7.805, 8.482], [4.52, 10.633, 8.669], [6.845, 1.786, 9.267], [8.16, 2.779, 1.138], [1.603, 10.566, 9.909], [2.46, 1.837, 1.827], [7.991, 4.177, 4.563], [4.69, 0.748, 5.926], [5.655, 9.505, 3.175], [3.157, 4.475, 1.86]], "Hf": [[2.517, 9.428, 3.922], [7.572, 8.157, 0.486], [5.497, 6.175, 3.257], [0.848, 7.384, 0.97], [6.99, 9.261, 7.654], [0.809, 4.509, 4.02], [0.771, 3.38, 7.157], [0.484, 1.334, 3.908], [3.974, 4.162, 5.211], [4.182, 8.684, 0.668], [5.709, 2.281, 3.04], [4.101, 7.907, 6.177], [8.815, 5.68, 2.194], [6.727, 5.185, 7.614]], "O": [[10.445, 0.508, 9.817], [4.373, 2.136, 4.883], [2.426, 3.226, 8.485], [6.052, 9.036, 1.444], [10.591, 3.282, 9.334], [1.293, 0.008, 5.241], [0.655, 6.672, 9.641], [2.076, 4.241, 5.862], [10.485, 1.496, 7.371], [1.506, 9.657, 8.353], [7.788, 8.689, 9.313], [0.126, 2.904, 5.227], [4.244, 9.824, 5.127], [9.334, 0.669, 4.561], [3.489, 10.167, 10.057], [0.264, 6.045, 2.479], [7.193, 2.638, 4.778], [6.537, 3.48, 1.42], [8.041, 4.945, 6.136], [1.291, 2.853, 2.796], [8.848, 7.532, 3.203], [7.356, 4.643, 9.451], [9.125, 4.238, 0.748], [7.668, 1.649, 2.397], [10.156, 0.791, 2.171], [5.288, 7.491, 10.149], [5.255, 4.213, 3.699], [3.944, 8.605, 2.709], [4.86, 9.253, 7.609], [6.963, 6.285, 1.269], [1.954, 1.559, 0.126], [6.111, 7.946, 4.026], [2.712, 7.409, 0.402], [5.421, 2.741, 9.598], [10.423, 5.045, 7.553], [0.056, 7.951, 7.417], [5.586, 6.805, 7.543], [6.405, 0.356, 6.285], [4.467, 4.991, 9.231], [9.383, 4.122, 3.47], [3.903, 2.825, 1.901], [2.007, 4.369, 0.567], [8.729, 10.248, 7.165], [4.479, 5.607, 1.546], [2.716, 4.943, 3.492], [5.105, 3.96, 6.953], [10.645, 6.125, 4.997], [5.079, 0.472, 2.82], [8.265, 1.819, 10.331], [3.011, 7.264, 7.944], [8.418, 6.396, 8.276], [8.007, 2.241, 7.938], [8.658, 9.671, 1.335], [7.367, 9.947, 3.785], [6.227, 0.174, 9.055], [1.034, 8.428, 2.909], [4.106, 1.321, 7.572], [7.335, 5.504, 3.643], [7.634, 7.925, 6.184], [0.852, 9.38, 0.449], [4.519, 6.19, 5.125], [2.32, 8.075, 5.413], [9.358, 6.924, 0.5], [2.148, 0.461, 2.837], [9.826, 8.609, 5.172]], "Zr": [[0.053, 9.921, 6.708], [8.106, 1.336, 6.068], [9.413, 6.731, 6.515], [5.812, 4.808, 0.148], [9.596, 5.357, 9.54]]}}, "run_times": ["melt and quench on the learned potential PET-MAD-S 1.6 (with VASP's single points, to correct its pressure), 6 runs (99 to 102 atoms): 7,444 to 11,850 s each on 4 vCPUs (AMD EPYC).", "r²SCAN+rVV10 relaxation in VASP, 6 runs (99 to 102 atoms): 379 to 1,220 s each on 16 vCPUs (AMD EPYC).", "r²SCAN response to a field in VASP, 4 runs (99 to 102 atoms): 1,440 to 2,029 s each on 16 vCPUs (AMD EPYC).", "r²SCAN+rVV10 force constants in VASP, 4 runs (99 to 102 atoms): 436 to 1,321 s each on 16 vCPUs (AMD EPYC, Intel Xeon).", "r²SCAN+rVV10 elastic constants in VASP, 5 runs (99 to 102 atoms): 878 to 1,133 s each on 16 vCPUs (AMD EPYC).", "HSE06 levels in VASP, 4 runs (99 to 102 atoms): 156 to 303 s each on 16 vCPUs (AMD EPYC).", "r²SCAN optical spectrum in VASP, 4 runs (99 to 102 atoms): 506 to 950 s each on 16 vCPUs (AMD EPYC, Intel Xeon).", "r²SCAN+rVV10 elastic constants in VASP, with no result: 914 s on 16 vCPUs (AMD EPYC)."]}